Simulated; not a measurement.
{"property": "core-level binding energies and their shifts (XPS)", "surface": "bare β-Si₃N₄(0001)", "species": "Ti(NMe2)4 (tetrakis(dimethylamido)titanium), after a reaction on the surface. It is split into C6H18N3Ti (bonded to the surface's N and Si) and C2H6N (bonded to the surface's Si). Within the adsorbate 1 Ti–N bond opened.", "series": ["Core levels of the products of the adsorption of the compounds M(NMe2)4 on bare β-Si₃N₄(0001), changing the central atom M", "Core levels of the products of the adsorption of Ti(NMe2)4 on β-Si₃N₄(0001), changing how the surface is ended"], "slab": "The slab was cut from the bulk crystal, with five atomic planes. Its lowest layers are held at the bulk's places, and their cut bonds are capped with H. Its top was annealed with the learned potential PET-MAD-S 1.6, and r²SCAN+rVV10 then chose among several forms. Here its cell has 45 Si, 64 N, 42 H, Ti and 8 C in all, on 1.50 nm², which makes 0.67 of the added species per nm². This is the cleaved face, whose threefold Si and twofold N atoms have states in the gap. The crystal's own narrow channels run straight through the slab, to its held back. The clean face is metastable, as a rearranged form of a slab of 123 atoms lies about 1.5 eV lower in r²SCAN+rVV10.", "definition": "A binding energy is the energy that takes one electron out of that atom's core shell, with the other electrons relaxed and the nuclei held, as in the main line of an X-ray photoelectron spectrum (XPS). It counts from the clean face's vacuum level, with the substrate's own lines held where they are on the clean face, as spectra are aligned in practice. A measured spectrum counts from the sample's Fermi level, and so lies several eV lower, so it's the distances between the lines here, the substrate's included, that compare with one. A shift is this line less the other, so that a positive one is a higher binding energy. Its initial-state part is the change in the depth of the shell's Kohn–Sham level without a hole, and its final-state part is the rest, which is negative where the hole is better screened. Satellites, multiplets and vibrations are left out.", "method": "Plane-wave PAW DFT in VASP 6.6.1, in r²SCAN, HSE06 and PBEsol, all on that one structure, with a cutoff of 450 eV, real-space projectors, Gaussian smearing of 0.05 eV, the Γ point, and the Coulomb kernel cut off across the vacuum. The PAW files are Si_GW, N_GW, H, Ti_sv and C. Each energy is the difference of two self-consistent total energies, with and without the hole (ΔSCF). The hole is spherical and has no spin, and the rest of the core is frozen. The runs have no spin. The electron leaves the slab. Our own classical correction turns the thin slab, with a hole in every cell, into a thick solid with one hole. It treats the hole as a charge in a layered dielectric (after Komsa and Pasquarello, Phys. Rev. Lett. 110, 095505, 2013), whose permittivity is the slab's own answer to a field in r²SCAN. With a hole the bands' fillings are held, with few or no empty bands, so VASP's warnings of too few bands and of their order are expected. The energy is minimised until a step gains under 3 meV, or for at most 16 steps (twice, if those still gain over 30), in PBEsol from the ground state's orbitals, and then in each other functional from the last one's. That aims at the state which grows out of the ground state, though where the hole pulls an empty level down, electrons can drift into it. Charges are Bader's, from critic2, and count the hole's own. They're only a rough guide to a shift, since a hole makes its atom's basin swell, and the border between two atoms of one element moves easily. So a species' gain of Bader electrons overstates what the hole draws from the slab, most of all where its atom is bonded to the surface. A bond here is a distance within about 0.4 Å of the sum of two covalent radii.", "scale": "The calculation gives only differences, so each functional is made to match one measured line of each element, which no shift depends on: Ti 2p3/2 at 453.8 eV from the Fermi level in titanium (as given by the X-Ray Data Booklet), with HSE06 made to match r²SCAN on TiCl4 gas instead; N 1s at 405.52 eV in NH3 gas (as given by Jana and Herbert, 2023); C 1s at 290.84 eV in CH4 gas (as given by Wang and Chong, 2025); Si 2p3/2 at 107.1 eV in SiH4 gas (our estimate from the 107.3 eV that Ozaki et al., 2016 give for Si 2p, which we take for the doublet's centre). ", "known_errors": "Our lab check was on OH, water and small molecules on oxides, half of them on TiO₂. r²SCAN missed 14 measured shifts between two lines of one element in one sample by 0.30 eV on average, or 11% of their mean size (HSE06 by 0.31 eV and PBEsol by 0.29 eV), and by 1.1 at most, and had the right sign in 14 of the 14 of 0.2 eV or more. It missed 4 distances between lines of unlike elements by 0.34 eV on average, or 0.16% (HSE06 by 0.26 eV and PBEsol by 0.53 eV), and by 0.5 at most. That met our own marks. It had no case like this one, with such a species on this sort of substrate, so these values' errors may be larger. A transition metal's own line in a compound is less sure: r²SCAN missed 6 measured shifts of Ti, Cr, Fe and Co between gases by 0.45 eV on average, or 18% (HSE06 by 0.30 eV). The scale of Ti is set in a metallic crystal, and carries over to other materials less well. On such scales r²SCAN's binding energies of gases were off from measurements by -0.1 to +0.1 eV for Sn, -1.2 to -0.3 eV for Ti, -1.1 to -0.3 eV for Cr, +0.3 to +0.4 eV for Fe and +0.2 to +0.9 eV for Co (at most 0.3%), and no other element was tested. A distance between such a line and another element's has that error too, and shifts between like compounds should be surer. On the molecules by which we chose the PAW files, r²SCAN's shifts differed on average from those of all-electron PySCF, whose whole core relaxes, by 0.09 eV for Ti (3%; 3 molecules; 0.10 eV in the final-state part alone), 0.04 eV for N (1%; 8 molecules; 0.02 eV in the final-state part alone), 0.05 eV for C (1%; 10 molecules; 0.03 eV in the final-state part alone) and 0.18 eV for Si (7%; 6 molecules; 0.11 eV in the final-state part alone). In tests on a few insulators and semiconductors, a line moved by 0.03 eV on average and 0.16 at most with the holes twice as far apart, at the same coverage (21 holes, in PBEsol); by 0.03 eV on average and 0.10 at most with a thicker slab (9 holes, in PBEsol); by 0.01 eV on average and 0.08 at most with a finer k-mesh (15 holes, in PBEsol); by 0.03 eV on average and 0.13 at most with a cutoff of 600 eV and exact projectors (9 holes, in r²SCAN). Between our thin slabs of one compound, the distance of the substrate's own lines from each other varies by up to about 0.4 eV (0.7 in SrTiO₃). No shift of a surface species from a free molecule was checked against measurements, and such a one also has the error of the face's vacuum level. The lines are for this coverage, and include the field of the species in the other cells. In three PBEsol tests outside metals, a quarter of the coverage moved a line by 0.14 to 0.37 eV, or 14 to 27% of the species' change to the vacuum level. A line also depends on its structure: bonds 0.02 Å shorter moved one molecule's Hf 4f by 0.22 eV.", "substrate": {"about": "Its own lines are of a hole on one atom near the clean slab's middle, which is only 3 Å under its outermost atoms, moved by their initial-state shifts to the mean of that element's atoms there.", "binding_energy_eV": {"Si 2p3/2": {"r²SCAN": 106.81, "HSE06": 106.81, "PBEsol": 106.73}, "N 1s": {"r²SCAN": 402.64, "HSE06": 402.66, "PBEsol": 402.81}}, "standard_deviation_of_those_atoms'_levels_in_r²SCAN_eV": {"Si": 0.15, "N": 0.25}, "electronic_permittivity_in_the_slab's_middle_in_r²SCAN": 4.3, "change_of_the_vacuum_level_from_the_clean_face's_in_r²SCAN_eV": -1.35}, "lines": [{"line": "Ti 2p3/2", "atom": "Ti1", "which_is": "Ti in C6H18N3Ti, bonded to 3 N, and to 3 N of the surface", "atoms_like_it_with_itself": 1, "bond_lengths_ang": {"N": [1.96, 2.32, 2.41], "surface N": [2.13, 2.15, 2.34]}, "height_over_the_clean_face's_outermost_heavy_atom_ang": 0.9, "doubt": "Its energy was slow to settle, probably as electrons drifted into a level that the hole pulls down. So every functional's value may include some or all of that transfer, and a measured line may be split, or lie higher. ", "binding_energy_eV": {"r²SCAN": 462.31, "HSE06": 462.48, "PBEsol": 461.96}, "shifts": [{"from": "free Ti(NMe2)4's Ti bonded to 4 N", "eV": {"r²SCAN": 1.74, "HSE06": 1.92, "PBEsol": 1.65}, "initial-state_part_in_r²SCAN_eV": 3.5, "final-state_part_in_r²SCAN_eV": -1.76}], "in_r²SCAN": {"bader_charge_without_and_with_the_hole_e": [2.08, 1.76], "species'_gain_of_bader_electrons_with_the_hole": 0.68, "correction_for_the_hole's_images_already_included_eV": 2.09}}, {"line": "N 1s", "atom": "N2", "which_is": "N in C6H18N3Ti, bonded to 2 C and Ti, and to Si of the surface", "atoms_like_it_with_itself": 2, "bond_lengths_ang": {"C": [1.48, 1.49], "Ti": [2.41], "surface Si": [1.78]}, "height_over_the_clean_face's_outermost_heavy_atom_ang": 1.3, "binding_energy_eV": {"r²SCAN": 404.47, "HSE06": 404.55, "PBEsol": 404.62}, "shifts": [{"from": "the substrate's own line", "eV": {"r²SCAN": 1.83, "HSE06": 1.89, "PBEsol": 1.81}, "initial-state_part_in_r²SCAN_eV": 1.72, "final-state_part_in_r²SCAN_eV": 0.11}, {"from": "free Ti(NMe2)4's N bonded to 2 C and Ti", "eV": {"r²SCAN": 1.63, "HSE06": 1.65, "PBEsol": 1.62}, "initial-state_part_in_r²SCAN_eV": 2.55, "final-state_part_in_r²SCAN_eV": -0.92}], "in_r²SCAN": {"bader_charge_without_and_with_the_hole_e": [-1.48, -1.31], "species'_gain_of_bader_electrons_with_the_hole": 0.24, "range_of_the_like_atoms'_initial-state_shifts_from_this_one_eV": [0.0, 0.13], "correction_for_the_hole's_images_already_included_eV": 2.12}}, {"line": "C 1s", "atom": "C3", "which_is": "C in C6H18N3Ti, bonded to 3 H and N", "atoms_like_it_with_itself": 6, "bond_lengths_ang": {"H": [1.08, 1.09, 1.09], "N": [1.49]}, "height_over_the_clean_face's_outermost_heavy_atom_ang": 2.3, "binding_energy_eV": {"r²SCAN": 291.1, "HSE06": 291.13, "PBEsol": 291.07}, "shifts": [{"from": "free Ti(NMe2)4's C bonded to 3 H and N (the mean of 8 such atoms, at 290.83 eV in r²SCAN, which lie from 290.77 to 290.88)", "eV": {"r²SCAN": 0.27, "HSE06": 0.28, "PBEsol": 0.27}, "initial-state_part_in_r²SCAN_eV": 1.37, "final-state_part_in_r²SCAN_eV": -1.1}], "in_r²SCAN": {"bader_charge_without_and_with_the_hole_e": [0.28, -0.81], "species'_gain_of_bader_electrons_with_the_hole": 0.19, "range_of_the_like_atoms'_initial-state_shifts_from_this_one_eV": [-0.38, 0.29], "correction_for_the_hole's_images_already_included_eV": 2.21}}, {"line": "N 1s", "atom": "N4", "which_is": "N in C2H6N, bonded to 2 C, and to Si of the surface", "atoms_like_it_with_itself": 1, "bond_lengths_ang": {"C": [1.47, 1.47], "surface Si": [1.76]}, "height_over_the_clean_face's_outermost_heavy_atom_ang": 1.4, "binding_energy_eV": {"r²SCAN": 403.82, "HSE06": 403.83, "PBEsol": 403.99}, "shifts": [{"from": "the substrate's own line", "eV": {"r²SCAN": 1.18, "HSE06": 1.17, "PBEsol": 1.18}, "initial-state_part_in_r²SCAN_eV": 0.97, "final-state_part_in_r²SCAN_eV": 0.21}, {"from": "free Ti(NMe2)4's N bonded to 2 C and Ti", "eV": {"r²SCAN": 0.98, "HSE06": 0.94, "PBEsol": 0.99}, "initial-state_part_in_r²SCAN_eV": 1.8, "final-state_part_in_r²SCAN_eV": -0.82}], "in_r²SCAN": {"bader_charge_without_and_with_the_hole_e": [-1.52, -1.32], "species'_gain_of_bader_electrons_with_the_hole": 0.21, "correction_for_the_hole's_images_already_included_eV": 2.12}}, {"line": "N 1s", "atom": "N5", "which_is": "N in C6H18N3Ti, bonded to 2 C and Ti", "atoms_like_it_with_itself": 1, "bond_lengths_ang": {"C": [1.45, 1.45], "Ti": [1.96]}, "height_over_the_clean_face's_outermost_heavy_atom_ang": 2.8, "binding_energy_eV": {"r²SCAN": 403.38, "HSE06": 403.44, "PBEsol": 403.57}, "shifts": [{"from": "the substrate's own line", "eV": {"r²SCAN": 0.75, "HSE06": 0.78, "PBEsol": 0.76}, "initial-state_part_in_r²SCAN_eV": 1.07, "final-state_part_in_r²SCAN_eV": -0.32}, {"from": "free Ti(NMe2)4's N bonded to 2 C and Ti", "eV": {"r²SCAN": 0.55, "HSE06": 0.54, "PBEsol": 0.57}, "initial-state_part_in_r²SCAN_eV": 1.9, "final-state_part_in_r²SCAN_eV": -1.35}], "in_r²SCAN": {"bader_charge_without_and_with_the_hole_e": [-1.21, -1.17], "species'_gain_of_bader_electrons_with_the_hole": 0.38, "correction_for_the_hole's_images_already_included_eV": 2.22}}, {"line": "C 1s", "atom": "C6", "which_is": "C in C2H6N, bonded to 3 H and N", "atoms_like_it_with_itself": 1, "bond_lengths_ang": {"H": [1.08, 1.09, 1.1], "N": [1.47]}, "height_over_the_clean_face's_outermost_heavy_atom_ang": 1.7, "binding_energy_eV": {"r²SCAN": 290.39, "HSE06": 290.38, "PBEsol": 290.39}, "shifts": [{"from": "free Ti(NMe2)4's C bonded to 3 H and N (the mean of 8 such atoms, at 290.83 eV in r²SCAN, which lie from 290.77 to 290.88)", "eV": {"r²SCAN": -0.44, "HSE06": -0.47, "PBEsol": -0.42}, "initial-state_part_in_r²SCAN_eV": 0.66, "final-state_part_in_r²SCAN_eV": -1.1}], "in_r²SCAN": {"bader_charge_without_and_with_the_hole_e": [0.33, -0.78], "species'_gain_of_bader_electrons_with_the_hole": 0.15, "correction_for_the_hole's_images_already_included_eV": 2.15}}, {"line": "C 1s", "atom": "C7", "which_is": "C in C2H6N, bonded to 3 H and N", "atoms_like_it_with_itself": 1, "bond_lengths_ang": {"H": [1.09, 1.09, 1.1], "N": [1.47]}, "height_over_the_clean_face's_outermost_heavy_atom_ang": 2.3, "binding_energy_eV": {"r²SCAN": 291.0, "HSE06": 291.01, "PBEsol": 291.0}, "shifts": [{"from": "free Ti(NMe2)4's C bonded to 3 H and N (the mean of 8 such atoms, at 290.83 eV in r²SCAN, which lie from 290.77 to 290.88)", "eV": {"r²SCAN": 0.17, "HSE06": 0.16, "PBEsol": 0.19}, "initial-state_part_in_r²SCAN_eV": 1.27, "final-state_part_in_r²SCAN_eV": -1.1}], "in_r²SCAN": {"bader_charge_without_and_with_the_hole_e": [0.33, -0.77], "species'_gain_of_bader_electrons_with_the_hole": 0.17, "correction_for_the_hole's_images_already_included_eV": 2.2}}, {"line": "Si 2p3/2", "atom": "Si8", "which_is": "surface Si bonded to 3 N, and to N of the species", "atoms_like_it_with_itself": 3, "bond_lengths_ang": {"N": [1.72, 1.74, 1.8], "species N": [1.76]}, "height_over_the_clean_face's_outermost_heavy_atom_ang": -0.2, "binding_energy_eV": {"r²SCAN": 107.05, "HSE06": 107.08, "PBEsol": 106.96}, "shifts": [{"from": "the substrate's own line", "eV": {"r²SCAN": 0.24, "HSE06": 0.27, "PBEsol": 0.23}, "initial-state_part_in_r²SCAN_eV": 0.31, "final-state_part_in_r²SCAN_eV": -0.07}], "in_r²SCAN": {"bader_charge_without_and_with_the_hole_e": [3.05, 2.94], "range_of_the_like_atoms'_initial-state_shifts_from_this_one_eV": [-0.1, 0.06], "correction_for_the_hole's_images_already_included_eV": 2.0}}, {"line": "N 1s", "atom": "N9", "which_is": "surface N bonded to 2 Si, and to Ti of the species", "atoms_like_it_with_itself": 1, "bond_lengths_ang": {"Si": [1.68, 1.72], "species Ti": [2.34]}, "height_over_the_clean_face's_outermost_heavy_atom_ang": -0.3, "binding_energy_eV": {"r²SCAN": 401.72, "HSE06": 401.79, "PBEsol": 401.95}, "shifts": [{"from": "the substrate's own line", "eV": {"r²SCAN": -0.92, "HSE06": -0.87, "PBEsol": -0.86}, "initial-state_part_in_r²SCAN_eV": -0.49, "final-state_part_in_r²SCAN_eV": -0.43}], "in_r²SCAN": {"bader_charge_without_and_with_the_hole_e": [-2.14, -1.64], "correction_for_the_hole's_images_already_included_eV": 2.0}}, {"line": "N 1s", "atom": "N10", "which_is": "surface N bonded to 2 Si, and to Ti of the species", "atoms_like_it_with_itself": 2, "bond_lengths_ang": {"Si": [1.7, 1.75], "species Ti": [2.13]}, "height_over_the_clean_face's_outermost_heavy_atom_ang": -0.3, "binding_energy_eV": {"r²SCAN": 402.12, "HSE06": 402.19, "PBEsol": 402.32}, "shifts": [{"from": "the substrate's own line", "eV": {"r²SCAN": -0.52, "HSE06": -0.47, "PBEsol": -0.49}, "initial-state_part_in_r²SCAN_eV": -0.04, "final-state_part_in_r²SCAN_eV": -0.48}], "in_r²SCAN": {"bader_charge_without_and_with_the_hole_e": [-2.08, -1.62], "correction_for_the_hole's_images_already_included_eV": 2.0}}], "agreement_of_the_functionals": {"shifts_whose_sign_they_agree_on": 13, "shifts_whose_sign_they_disagree_on": 0, "their_mean_span": "0.06 eV, or 7% of the shifts' mean size"}, "clean_face's_top_atoms'_binding_energies_in_r²SCAN_eV": ["N bonded to 3 Si, 0.0 Å deep: 404.16", "Si bonded to 3 N, 0.5 Å deep: 107.24", "N bonded to 2 Si, 0.2 Å deep: 401.74", "Si bonded to 4 N, 1.6 Å deep: 106.64", "N bonded to 3 Si, 1.7 Å deep: 402.12", "N bonded to 3 Si, 1.7 Å deep: 402.98"], "structure": {"about": "In Å, with z along the outward normal. The atoms with lines are numbered, and the rest of the species and the slab's nearest atoms follow.", "cell_ang": [[13.158, 0.0, 0.0], [-6.579, 11.395, 0.0], [0.0, 0.0, 22.0]], "atoms": ["Ti1 0.00 0.00 0.00", "N2 0.46 -2.32 0.45", "C3 1.53 -2.55 1.46", "N4 2.51 1.61 0.48", "N5 0.13 0.14 1.95", "C6 3.51 0.59 0.81", "C7 2.80 2.71 1.42", "Si8 1.80 2.13 -1.05", "N9 1.87 -0.79 -1.17", "N10 -1.45 -1.07 -1.14", "C 0.34 1.46 2.52", "C -0.22 -0.71 3.08", "H -0.50 1.75 3.15", "H 1.23 1.45 3.16", "H 0.47 2.21 1.75", "H 0.65 -0.86 3.72", "H -0.61 -1.67 2.79", "H -0.98 -0.22 3.71", "C -2.17 2.39 0.76", "N -2.07 0.95 0.41", "C -2.76 0.21 1.49", "H -1.60 2.57 1.66", "H -1.81 3.03 -0.03", "H -3.21 2.65 0.94", "H -2.63 -0.87 1.37", "H -3.83 0.44 1.49", "H -2.34 0.51 2.44", "H 3.28 0.19 1.80", "H 4.50 1.04 0.82", "H 3.51 -0.22 0.09", "H 2.04 3.49 1.43", "H 2.89 2.30 2.42", "H 3.76 3.18 1.18", "C -0.69 -3.18 0.78", "H -1.29 -2.73 1.57", "H -1.34 -3.34 -0.07", "H -0.35 -4.16 1.12", "H 2.36 -1.86 1.29", "H 1.15 -2.40 2.46", "H 1.91 -3.57 1.39", "Si 1.30 -2.36 -1.12", "Si -2.53 0.24 -1.15", "Si 2.75 -0.17 -2.52", "N 0.11 1.85 -1.09", "N 2.31 1.50 -2.59", "Si -1.28 -2.14 -2.51", "N 2.36 3.84 -1.01", "N -4.30 2.79 -1.15", "N 2.41 -3.78 -0.97", "N 4.89 2.50 -1.15", "N -2.01 -3.73 -2.46", "N -1.93 3.75 -2.43", "N -4.27 -0.03 -0.97", "N 0.00 -5.27 -1.14", "Si 4.04 3.83 -1.40", "Si -0.91 2.32 -2.48", "N 0.40 -2.55 -2.59", "N -2.14 1.09 -2.59", "N 4.50 -0.02 -2.46", "N 2.32 -0.99 -4.03", "N -1.75 -1.35 -4.02", "Si 1.71 2.22 -4.03", "Si -0.97 -5.14 -2.51", "Si -3.68 3.57 -2.50"]}, "run_times": ["the ground state of a slab in VASP, in PBEsol and then r²SCAN and then HSE06, with its answer to a field (160 atoms): 1,282 s on 16 vCPUs (Intel Xeon).", "a core hole of a slab in VASP, in PBEsol and then r²SCAN and then HSE06, 10 runs (160 atoms): 800 to 1,180 s each on 16 vCPUs (AMD EPYC, Intel Xeon)."]}